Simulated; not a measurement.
{"material": "amorphous As₂₃Ge₂₁Te₅₆", "family": "selector and phase-change alloys", "design": {"base": "Te", "second": "As", "second_percent": 23, "third": "Ge", "third_percent": 21, "fourth": null, "fourth_percent": 0}, "nominal_atomic_percent": {"As": 23.0, "Ge": 21.0, "Te": 56.0}, "method": "One cell of this glass, which learned potentials quenched from the melt and DFT then relaxed. One cell's values scatter about the glass's. The melts were cooled under a load, which was chosen to bring six trial glasses near their measured densities. So fast a quench leaves more disorder than a real glass has, and the composition may really crystallise or unmix. VASP then calculated the cells in r²SCAN+rVV10 at one k-point, without spin. A cell counts as relaxed if no force is over 0.15 eV/Å. A learned potential proposes how the ions follow a strain or a field, and directions in which it slides are pinned. That can leave one cell's modulus a fifth too high. The moduli are Voigt's averages, an upper bound. Neighbours are counted within 0.4 Å of the sum of their covalent radii but not across four-membered rings, and their means are over the atoms. The mean bond length averages each kind of bond's median. The formation energy is from the elements' crystals and molecules, whose runs had their own cutoff and k-meshes, with no correction. The electrons' responses are plain r²SCAN's. The spectrum is of independent electrons on a finer mesh, with the empty bands raised by HSE06's shift. Tauc's line is fitted where α is 100,000 to 400,000 per cm. The index is at 1550 nm, from that spectrum alone. The index leaves out the defects' absorption, below the Tauc gap or under 0.25 eV in r²SCAN. A nearly gapless cell's index can be a fifth from the others'.", "check_against_measurements": {"summary": "Against measurements on chalcogenide films and glasses, this method's mean error, and its root-mean-square error in a change, were: density 3% low and 4% (32 cases, and 1 with no value); Young's modulus 14% low and 20% (32 cases); index 7% high and 11% (18 cases); dielectric constant κ 4% high and 24% (8 cases, and 2 with no value); Tauc gap 22% low and 29% (27 cases). Over amorphous materials of all sorts, they were 1% high and 2% for 50 bond lengths, and 1% high and 13% for 53 coordination numbers. Between like materials the Tauc gap did no better than predicting no change. There were too few cases to judge dielectric constant κ. No formation energy or thermal conductivity was compared.", "properties": {"density": {"bar": "met", "least_change_taken_as_resolved": "10%"}, "Young's modulus": {"bar": "missed, with an error in a change of 20%, against a bar of 13% and 44% for predicting no change", "least_change_taken_as_resolved": "22%"}, "refractive index": {"bar": "missed, with an error in a change of 11%, against a bar of 3.5% and 22% for predicting no change", "least_change_taken_as_resolved": "13%"}, "mean bond length": {"bar": "missed, with an error in a change of 2.7% among films, against a bar of 2% and 22% for predicting no change", "least_change_taken_as_resolved": "4%"}, "mean coordination number": {"bar": "missed, with an error in a change of 13% (15% among films), against a bar of 10% and 69% for predicting no change", "least_change_taken_as_resolved": "17%"}}, "failed": {"Tauc gap, between like materials": "an error in a change of 29%, against a bar of 9% and 24% for predicting no change"}}, "atoms_in_the_cell": {"As": 24, "Ge": 22, "Te": 58}, "density_g_per_cm3": 5.337, "youngs_modulus_gpa": 22.116, "mean_coordination": 2.654, "mean_bond_length_angstrom": 2.629, "formation_energy_ev_per_atom": 0.095, "refractive_index": 4.433, "tauc_gap_ev": 0.405, "bulk_modulus_gpa": 18.083, "shear_modulus_gpa": 8.531, "hse06_gap_between_levels_at_gamma_ev": 0.373, "failures": ["It gave no response to a field. Its gap in r²SCAN is under 0.25 eV, which is too narrow for a finite field."], "structure_from_the_learned_potential": {"cubic_cell_side_angstrom": 14.949, "positions_angstrom": {"As": [[7.105, 4.752, 1.587], [2.61, 13.804, 8.108], [12.476, 7.77, 7.823], [6.532, 0.53, 6.5], [4.246, 8.571, 1.402], [1.001, 12.197, 9.128], [7.218, 6.472, 6.054], [9.892, 1.372, 5.21], [9.882, 13.678, 12.024], [0.835, 13.453, 3.928], [13.483, 1.847, 5.75], [3.493, 9.807, 3.455], [14.531, 5.125, 10.939], [10.928, 7.605, 5.892], [7.122, 4.972, 8.026], [2.175, 11.683, 11.258], [5.285, 1.039, 1.967], [12.459, 5.255, 8.041], [8.95, 12.11, 13.798], [3.627, 12.311, 6.418], [14.231, 4.959, 6.312], [13.946, 2.731, 10.864], [11.757, 0.147, 6.337], [2.545, 7.638, 4.423]], "Ge": [[6.94, 12.0, 12.385], [13.097, 2.333, 3.349], [1.277, 9.373, 11.396], [0.351, 10.34, 14.813], [8.534, 4.098, 14.535], [11.542, 9.397, 4.313], [7.253, 8.077, 13.732], [10.879, 5.962, 12.089], [7.621, 3.871, 12.221], [5.637, 5.218, 11.554], [13.071, 11.233, 5.118], [0.058, 13.939, 12.466], [13.329, 10.805, 13.437], [4.749, 13.828, 9.536], [9.987, 12.578, 4.567], [1.454, 2.542, 1.605], [3.336, 13.536, 4.248], [3.93, 11.47, 0.226], [8.978, 5.282, 4.822], [1.869, 5.784, 11.894], [8.908, 0.558, 13.455], [0.55, 5.715, 2.558]], "Te": [[14.557, 7.608, 6.143], [13.196, 5.409, 13.197], [9.665, 6.441, 14.406], [6.77, 9.267, 1.115], [12.418, 8.126, 2.191], [3.52, 3.779, 11.165], [1.777, 3.659, 3.898], [5.058, 1.666, 8.445], [5.203, 6.392, 13.835], [14.817, 9.652, 2.285], [5.129, 13.562, 13.665], [12.447, 11.51, 7.619], [9.827, 12.269, 7.173], [10.061, 7.707, 10.36], [8.251, 14.444, 4.193], [9.689, 4.096, 10.641], [14.226, 14.048, 9.881], [9.416, 6.864, 2.868], [4.256, 1.038, 4.488], [12.681, 13.283, 13.737], [2.225, 7.555, 9.858], [11.324, 9.37, 14.25], [8.691, 8.465, 6.934], [14.411, 0.872, 1.682], [1.146, 4.603, 0.091], [0.724, 11.204, 5.446], [7.533, 3.354, 3.729], [6.229, 6.865, 9.631], [6.739, 1.487, 12.341], [6.182, 12.844, 6.715], [5.627, 9.602, 4.964], [12.922, 4.837, 2.833], [0.603, 0.25, 5.983], [4.991, 3.374, 0.834], [10.765, 1.383, 2.76], [7.769, 13.319, 10.329], [13.688, 9.856, 11.036], [8.254, 14.004, 0.551], [3.962, 8.112, 6.623], [4.917, 4.055, 6.965], [9.338, 10.417, 3.353], [10.548, 2.434, 14.245], [5.067, 12.455, 2.551], [3.06, 0.66, 0.645], [1.289, 4.554, 7.977], [10.588, 4.068, 6.571], [4.311, 11.114, 9.813], [4.12, 6.307, 2.829], [12.348, 13.292, 3.675], [1.699, 8.396, 13.771], [3.428, 14.688, 11.735], [0.678, 1.97, 8.956], [5.875, 9.714, 11.818], [14.94, 1.629, 13.022], [11.165, 1.087, 8.736], [8.351, 1.282, 8.549], [10.255, 10.116, 11.702], [1.509, 12.594, 0.443]]}}, "structure_relaxed_by_dft": {"cubic_cell_side_angstrom": 14.977, "positions_angstrom": {"As": [[7.039, 4.764, 1.427], [2.577, 13.856, 8.003], [12.476, 7.925, 8.196], [6.588, 0.869, 6.709], [4.497, 8.584, 1.589], [1.035, 12.19, 9.058], [7.202, 6.662, 6.111], [9.841, 1.671, 5.395], [9.785, 13.585, 12.149], [0.829, 13.536, 3.877], [13.485, 1.983, 5.717], [3.846, 9.895, 3.661], [14.399, 5.078, 10.538], [10.908, 7.628, 6.247], [7.344, 5.008, 7.991], [2.275, 11.718, 11.178], [5.144, 1.02, 1.678], [12.6, 5.429, 8.653], [8.796, 12.045, 13.933], [3.728, 12.42, 6.324], [14.132, 5.104, 6.665], [13.701, 2.66, 10.617], [11.725, 0.331, 6.28], [3.164, 7.674, 4.883]], "Ge": [[6.744, 11.935, 12.527], [13.029, 2.344, 3.308], [1.475, 9.414, 11.316], [0.402, 9.672, 0.054], [8.562, 4.052, 14.523], [11.578, 9.39, 4.577], [7.284, 8.112, 13.677], [10.709, 5.982, 11.968], [7.548, 3.747, 12.271], [5.551, 5.085, 11.655], [13.165, 11.263, 5.091], [0.324, 14.203, 12.539], [13.535, 10.533, 13.555], [4.693, 13.863, 9.375], [10.021, 12.697, 4.754], [1.353, 2.537, 1.506], [3.354, 13.62, 4.148], [3.778, 11.097, 0.275], [8.933, 5.428, 4.779], [1.683, 5.921, 11.71], [8.918, 0.467, 13.588], [0.136, 5.523, 2.226]], "Te": [[14.514, 7.735, 6.413], [13.125, 5.653, 12.807], [9.664, 6.438, 14.344], [6.922, 9.507, 0.958], [12.043, 7.991, 2.369], [3.328, 3.746, 11.555], [1.606, 3.894, 3.75], [5.012, 1.766, 8.665], [5.259, 6.428, 13.897], [0.253, 8.249, 2.362], [4.676, 13.258, 13.599], [12.744, 11.666, 7.631], [10.054, 12.255, 7.37], [9.908, 7.781, 10.265], [8.145, 14.401, 4.388], [9.547, 4.077, 10.58], [14.361, 14.03, 10.02], [9.271, 7.109, 2.767], [4.149, 1.149, 4.167], [13.139, 13.068, 13.873], [2.314, 7.601, 9.697], [11.224, 9.498, 14.12], [8.638, 8.689, 7.065], [14.313, 0.863, 1.609], [1.04, 4.628, 14.925], [0.785, 11.15, 5.075], [7.362, 3.519, 3.722], [5.797, 6.568, 9.519], [6.682, 1.338, 12.537], [6.206, 13.127, 6.962], [6.175, 9.914, 4.934], [12.599, 4.838, 2.638], [0.56, 0.274, 5.941], [4.9, 3.451, 0.73], [10.54, 1.655, 2.878], [7.685, 13.279, 10.507], [13.891, 9.722, 11.111], [8.389, 13.949, 0.69], [4.568, 8.642, 6.892], [5.462, 3.82, 6.605], [9.388, 10.507, 3.587], [10.579, 2.403, 14.226], [4.98, 12.444, 2.397], [2.884, 0.681, 0.392], [1.387, 4.4, 7.905], [10.609, 4.214, 6.33], [4.399, 11.148, 9.764], [4.832, 6.514, 3.246], [12.349, 13.302, 3.654], [2.282, 8.52, 13.668], [3.516, 14.898, 11.572], [0.609, 1.84, 8.932], [6.165, 9.568, 11.563], [14.417, 1.765, 12.995], [11.227, 1.331, 8.69], [8.334, 1.314, 8.727], [10.376, 10.227, 11.552], [1.342, 11.94, 0.882]]}}, "run_times": ["melt and quench on a learned NEP in LAMMPS, and an anneal on PET-MAD-S 1.6, 6 runs (96 to 104 atoms): 1,003 to 1,110 s each on 4 vCPUs (AMD EPYC).", "r²SCAN+rVV10 relaxation in VASP, 6 runs (96 to 104 atoms): 494 to 2,407 s each on 16 vCPUs (AMD EPYC, Intel Xeon).", "r²SCAN response to a field in VASP, 3 runs (96 to 104 atoms): 2,571 to 6,549 s each on 16 vCPUs (AMD EPYC).", "r²SCAN+rVV10 force constants in VASP, 3 runs (96 to 104 atoms): 542 to 921 s each on 16 vCPUs (AMD EPYC).", "r²SCAN+rVV10 elastic constants in VASP, 6 runs (96 to 104 atoms): 681 to 1,745 s each on 16 vCPUs (AMD EPYC).", "HSE06 levels in VASP, 4 runs (96 to 104 atoms): 164 to 251 s each on 16 vCPUs (AMD EPYC, Intel Xeon).", "r²SCAN optical spectrum in VASP, 4 runs (96 to 104 atoms): 372 to 915 s each on 16 vCPUs (AMD EPYC, Intel Xeon).", "r²SCAN response to a field in VASP, with no result: 77 s on 16 vCPUs (Intel Xeon)."]}